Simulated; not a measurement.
{"material": "amorphous Al₁O₀.₆N₀.₆ on monolayer MoS₂", "family": "amorphous insulators on monolayer channels", "design": {"channel": "MoS2", "host": "Al", "guest": "Al", "share": 0.1, "nitrogen": 0.5}, "what": "one periodic stack of amorphous Al₁O₀.₆N₀.₆ and monolayer MoS₂, with two interfaces", "formula": "Al69Mo12H8N43O43S24", "method": "A stack is periodic, with one perfect trigonal prismatic sheet of 12 formula units between the two faces of a film of the insulator. The film was melted and quenched alone by the learned potential PET-MAD, with every mass set to 25 u, and four hydrogens on each face, which extra anions balance (two H₂O in an oxide). Restraints kept it within 21 Å, the anions apart, and each hydrogen on an anion near its face. That potential, with D3's dispersion, laid the sheet on the film and set the stack's height. Then r²SCAN+rVV10 relaxed its atoms for up to about eight steps at Γ, and r²SCAN at one other k-point lined up the sheet and the film's middle by the potentials at their atoms. The insulator's edges are medians over 6 cells of the glass alone, which PET-MAD quenched and r²SCAN relaxed. They are from PBE0 with 1/ε∞ of exact exchange, in one snapshot of PET-MAD's zero-point and 300 K vibrations. The sheet is cut from the 2H crystal, as r²SCAN+rVV10 relaxes that. Its edges are the free sheet's in HSE06, each moved as spin–orbit coupling moves r²SCAN's. The code is our DFT code, but for the crystal, the spin–orbit shifts and the glass's ε∞, which are VASP's.", "check_against_measurements": {"summary": "This method failed its check, against 20 barriers for holes by photoemission on MoS₂ and WS₂ of one or more layers. A change of insulator was 1.31 eV off (root mean square), where 0.5 was allowed and predicting no change gives 1.28. The values were 1.0 eV off, and the worst, one each of TiO₂ and ZnO, 2.5 eV. Three changes of channel on silica were 0.95 eV off, against 0.57. Six conduction edges by internal photoemission were from 0.4 eV too low to 1.4 eV too high. These figures are from before hydrogen was tethered to the anions in the melt. The channel's gap, which the barrier for electrons subtracts, is unchecked, as are the density, the permittivity and the bonds.", "properties": {}}, "caveats": ["The barriers rest on the dipoles of the film's faces, which the potential and the assumed amount of hydrogen set, and the standard errors leave that out. The potential feels no long-range field, and nothing keeps a film unpolarised. So a stack's barriers are for the film's middle, between faces whose own can differ by 2 eV. An insulator that is grown on a sheet may meet it quite differently, and its screening of the sheet's gap isn't included.", "A stack has a gap if r²SCAN gives it over 0.3 eV at its one k-point. The others are averaged in, and the mean is unsound if they are the majority.", "By our own rule, a cell is partly crystallised if its cations' strongest Bragg peak is over half a perfect crystal's. Glassy ones have 0.15 to 0.4 of it, and some lie between.", "The hybrid's gaps of these glasses can miss those of real films by about 2 eV either way. Silica's is 9.9 eV against a measured 8.9 (Afanas'ev and Stesmans, 2000).", "The quick quench leaves defects in some films, such as molecules of water, or silicon with under four anions."], "against_photoemission": "This very pair wasn't compared. In the check's Al₂O₃ on monolayer MoS₂, the insulator's conduction edge over the channel's valence edge is 0.31 eV above one group's measured value, and the barrier for holes is 0.61 eV below one group's measured value. In the check's Al₂O₃ on multilayer MoS₂, the barrier for holes is within 0.1 eV of the median of 2 series of measurements (whose values span 0.0 eV). Nitrogen moves the valence edge, and this design may miss by another amount.", "this_stack": {"electron_barrier_ev": 2.478, "hole_barrier_ev": 0.131, "r2scan_gap_at_one_k_point_ev": 0.714}, "mean_of_all_stacks": {"electron_barrier_ev": 1.846, "hole_barrier_ev": 0.762, "percent_with_a_gap": 87.5}, "partly_crystallised": false, "strongest_bragg_peak_of_the_cations": 0.243, "closest_pair_across_without_hydrogen": {"atoms": "S–Al", "angstrom": 2.83}, "hydrogens_on_no_anion": 0, "oxygens_with_two_or_more_hydrogens": 0, "quench_ps": 14.1, "structure_from_learned_potential": {"lattice_angstrom": [[11.0, 0.0, 0.0], [-5.5, 9.526, 0.0], [0.0, 0.0, 26.183]], "sites_fractional": [["Mo", 0.1887, 0.6715, 0.0621], ["S", 0.8535, 0.3374, 0.0045], ["S", 0.854, 0.3387, 0.1225], ["Mo", 0.3552, 0.0064, 0.0631], ["S", 0.0214, 0.6749, 0.0044], ["S", 0.0232, 0.6727, 0.1225], ["Mo", 0.1886, 0.1742, 0.0631], ["S", 0.8566, 0.8394, 0.004], ["S", 0.8541, 0.8394, 0.1228], ["Mo", 0.3564, 0.5061, 0.0626], ["S", 0.0223, 0.173, 0.0036], ["S", 0.0218, 0.1727, 0.1224], ["Mo", 0.5259, 0.8393, 0.061], ["S", 0.1881, 0.5046, 0.0038], ["S", 0.1895, 0.5069, 0.1223], ["Mo", 0.521, 0.3378, 0.0631], ["S", 0.1877, 0.0061, 0.0042], ["S", 0.1875, 0.0101, 0.1232], ["Mo", 0.6891, 0.6724, 0.0631], ["S", 0.3554, 0.3386, 0.0033], ["S", 0.3556, 0.3404, 0.1223], ["Mo", 0.8556, 0.0061, 0.0628], ["S", 0.5254, 0.6723, 0.0032], ["S", 0.5229, 0.6737, 0.1217], ["Mo", 0.6869, 0.1711, 0.0632], ["S", 0.3556, 0.8396, 0.0025], ["S", 0.3604, 0.8363, 0.1186], ["Mo", 0.8545, 0.5056, 0.0634], ["S", 0.5209, 0.1716, 0.0036], ["S", 0.5216, 0.1719, 0.1228], ["Mo", 0.0219, 0.8406, 0.0643], ["S", 0.688, 0.5048, 0.0038], ["S", 0.6875, 0.5053, 0.1226], ["Mo", 0.0218, 0.3387, 0.0633], ["S", 0.6913, 0.0082, 0.0026], ["S", 0.6882, 0.005, 0.1218], ["O", 0.631, 0.198, 0.2663], ["Al", 0.4433, 0.0787, 0.7323], ["Al", 0.1182, 0.4812, 0.5376], ["Al", 0.9666, 0.7338, 0.2862], ["Al", 0.8165, 0.2889, 0.3917], ["O", 0.3533, 0.2317, 0.5504], ["O", 0.6507, 0.4659, 0.3922], ["Al", 0.0694, 0.0132, 0.329], ["O", 0.3971, 0.5867, 0.8015], ["O", 0.1884, 0.0439, 0.8502], ["Al", 0.4878, 0.0305, 0.5057], ["Al", 0.655, 0.249, 0.8227], ["O", 0.5877, 0.2211, 0.5102], ["N", 0.1109, 0.4865, 0.8231], ["Al", 0.9419, 0.1369, 0.5394], ["N", 0.0784, 0.1249, 0.76], ["O", 0.1669, 0.473, 0.3254], ["Al", 0.5196, 0.2879, 0.3919], ["Al", 0.9611, 0.0472, 0.6271], ["O", 0.7275, 0.0587, 0.7015], ["Al", 0.5186, 0.0154, 0.3911], ["N", 0.9212, 0.8933, 0.6703], ["Al", 0.0766, 0.1206, 0.8347], ["N", 0.221, 0.426, 0.7249], ["O", 0.6219, 0.2048, 0.3854], ["N", 0.3786, 0.7094, 0.2546], ["Al", 0.4896, 0.4966, 0.6576], ["O", 0.3124, 0.3914, 0.63], ["Al", 0.7395, 0.7828, 0.7147], ["Al", 0.7479, 0.0357, 0.4591], ["N", 0.1719, 0.9748, 0.3749], ["Al", 0.4518, 0.747, 0.6386], ["Al", 0.8564, 0.8003, 0.3942], ["Al", 0.6555, 0.6293, 0.5644], ["O", 0.3856, 0.4448, 0.2813], ["Al", 0.7494, 0.8858, 0.8304], ["N", 0.1383, 0.9577, 0.4962], ["Al", 0.1842, 0.9924, 0.2267], ["O", 0.4398, 0.246, 0.3325], ["O", 0.3516, 0.157, 0.7603], ["N", 0.6255, 0.1623, 0.7605], ["Al", 0.3493, 0.567, 0.3032], ["N", 0.9435, 0.2625, 0.246], ["N", 0.3612, 0.94, 0.553], ["Al", 0.0421, 0.2899, 0.3047], ["N", 0.0338, 0.9146, 0.2673], ["Al", 0.0892, 0.623, 0.8545], ["O", 0.4716, 0.7092, 0.3432], ["N", 0.9386, 0.3043, 0.5348], ["Al", 0.0834, 0.4538, 0.7554], ["N", 0.4087, 0.9024, 0.7601], ["N", 0.2844, 0.7566, 0.6559], ["N", 0.9228, 0.4867, 0.3844], ["Al", 0.2566, 0.0283, 0.4386], ["Al", 0.1536, 0.3686, 0.6603], ["Al", 0.2547, 0.4419, 0.8458], ["Al", 0.2316, 0.8576, 0.3516], ["Al", 0.4253, 0.9232, 0.8325], ["Al", 0.4885, 0.3126, 0.5053], ["N", 0.5324, 0.7036, 0.5688], ["Al", 0.6147, 0.9701, 0.7614], ["N", 0.3866, 0.9561, 0.4435], ["O", 0.679, 0.7124, 0.4148], ["N", 0.7785, 0.6497, 0.7478], ["N", 0.4204, 0.955, 0.3265], ["Al", 0.053, 0.9673, 0.7259], ["Al", 0.1787, 0.8275, 0.5342], ["N", 0.0913, 0.1394, 0.5741], ["N", 0.4194, 0.6894, 0.4569], ["Al", 0.2006, 0.0564, 0.5577], ["N", 0.1257, 0.6509, 0.4994], ["Al", 0.7708, 0.17, 0.2747], ["O", 0.8817, 0.0035, 0.4865], ["Al", 0.3243, 0.9262, 0.622], ["N", 0.8076, 0.0224, 0.5893], ["O", 0.7308, 0.401, 0.6972], ["Al", 0.239, 0.7509, 0.2495], ["Al", 0.6411, 0.4565, 0.741], ["N", 0.9223, 0.9598, 0.857], ["Al", 0.7974, 0.5257, 0.3505], ["N", 0.2373, 0.8162, 0.8589], ["Al", 0.41, 0.5594, 0.738], ["Al", 0.4311, 0.5882, 0.5097], ["N", 0.3657, 0.5622, 0.8957], ["Al", 0.3534, 0.1707, 0.8276], ["O", 0.0079, 0.1891, 0.6689], ["Al", 0.7647, 0.6147, 0.821], ["O", 0.7988, 0.4139, 0.5752], ["Al", 0.3224, 0.2732, 0.2938], ["Al", 0.9055, 0.3478, 0.5986], ["Al", 0.7631, 0.4777, 0.6328], ["Al", 0.9732, 0.3458, 0.864], ["N", 0.5685, 0.5117, 0.5037], ["Al", 0.4998, 0.6869, 0.8535], ["O", 0.0816, 0.2674, 0.8675], ["O", 0.796, 0.2659, 0.8564], ["Al", 0.7802, 0.3226, 0.5101], ["Al", 0.9139, 0.1199, 0.7324], ["O", 0.942, 0.6293, 0.6389], ["Al", 0.7606, 0.2555, 0.7123], ["Al", 0.7045, 0.5737, 0.4529], ["Al", 0.9548, 0.79, 0.6185], ["O", 0.4003, 0.2252, 0.4438], ["Al", 0.0966, 0.6124, 0.6548], ["O", 0.8501, 0.7704, 0.5582], ["O", 0.8023, 0.2159, 0.4524], ["O", 0.6623, 0.4195, 0.809], ["Al", 0.631, 0.8929, 0.563], ["N", 0.8714, 0.2093, 0.3415], ["O", 0.6849, 0.9751, 0.2905], ["O", 0.8004, 0.4695, 0.4753], ["O", 0.4775, 0.1207, 0.8479], ["O", 0.3287, 0.1472, 0.2515], ["O", 0.1428, 0.1994, 0.3143], ["N", 0.5727, 0.8833, 0.838], ["O", 0.6713, 0.6959, 0.8459], ["Al", 0.784, 0.0187, 0.3496], ["O", 0.9214, 0.2906, 0.7432], ["N", 0.6488, 0.9521, 0.3999], ["Al", 0.2934, 0.7463, 0.4537], ["O", 0.6257, 0.9876, 0.5092], ["Al", 0.0922, 0.5728, 0.3505], ["O", 0.5492, 0.9264, 0.6184], ["O", 0.3038, 0.3067, 0.8215], ["O", 0.7792, 0.2435, 0.6429], ["O", 0.9048, 0.962, 0.3629], ["N", 0.1173, 0.7073, 0.3012], ["O", 0.0128, 0.4982, 0.9076], ["N", 0.1367, 0.8914, 0.5982], ["O", 0.4, 0.0563, 0.6682], ["N", 0.6411, 0.5338, 0.6214], ["Al", 0.5449, 0.752, 0.4071], ["Al", 0.2433, 0.789, 0.7265], ["Al", 0.1043, 0.8662, 0.8273], ["Al", 0.9638, 0.6731, 0.754], ["Al", 0.2563, 0.3175, 0.5678], ["N", 0.9561, 0.6713, 0.8293], ["Al", 0.4631, 0.1261, 0.2902], ["Al", 0.9677, 0.602, 0.4538], ["N", 0.0744, 0.6032, 0.7263], ["N", 0.2587, 0.4475, 0.5269], ["N", 0.7705, 0.927, 0.7617], ["N", 0.4652, 0.423, 0.7237], ["Al", 0.7117, 0.0639, 0.6367], ["Al", 0.9425, 0.8693, 0.4992], ["N", 0.2637, 0.8906, 0.2115], ["N", 0.085, 0.4642, 0.6186], ["O", 0.2001, 0.7111, 0.3937], ["Al", 0.2818, 0.2829, 0.7505], ["N", 0.8972, 0.7285, 0.4507], ["O", 0.8686, 0.7073, 0.3429], ["O", 0.8201, 0.5367, 0.2806], ["Al", 0.5046, 0.8541, 0.301], ["N", 0.5322, 0.6854, 0.6879], ["N", 0.1167, 0.8594, 0.7529], ["H", 0.8059, 0.4612, 0.258], ["H", 0.971, 0.2722, 0.2088], ["H", 0.349, 0.937, 0.1887], ["H", 0.4173, 0.699, 0.2205], ["H", 0.9436, 0.4933, 0.9312], ["H", 0.9276, 0.942, 0.8949], ["H", 0.3666, 0.5436, 0.933], ["H", 0.2452, 0.8445, 0.8966]]}, "structure_after_r2scan": {"lattice_angstrom": [[11.0, 0.0, 0.0], [-5.5, 9.526, 0.0], [0.0, 0.0, 26.183]], "sites_fractional": [["Mo", 0.1965, 0.6743, 0.0599], ["S", 0.8609, 0.3395, 0.0022], ["S", 0.8621, 0.3412, 0.1207], ["Mo", 0.3632, 0.0086, 0.0609], ["S", 0.0293, 0.6775, 0.0017], ["S", 0.0309, 0.6746, 0.1207], ["Mo", 0.1965, 0.1773, 0.0605], ["S", 0.8644, 0.8421, 0.0015], ["S", 0.8623, 0.8421, 0.121], ["Mo", 0.3636, 0.5095, 0.0603], ["S", 0.0296, 0.1761, 0.0008], ["S", 0.0301, 0.1758, 0.1205], ["Mo", 0.533, 0.8423, 0.0588], ["S", 0.1956, 0.5075, 0.0007], ["S", 0.1973, 0.5095, 0.1205], ["Mo", 0.5298, 0.3415, 0.0609], ["S", 0.1957, 0.0086, 0.0016], ["S", 0.1959, 0.0133, 0.1209], ["Mo", 0.6976, 0.6751, 0.061], ["S", 0.3639, 0.3421, 0.0008], ["S", 0.3636, 0.3436, 0.1202], ["Mo", 0.8638, 0.0091, 0.0608], ["S", 0.5331, 0.6753, 0.0005], ["S", 0.5305, 0.6763, 0.1198], ["Mo", 0.695, 0.1739, 0.0612], ["S", 0.3636, 0.8423, 0.9998], ["S", 0.3677, 0.8394, 0.1171], ["Mo", 0.8631, 0.5085, 0.0611], ["S", 0.5293, 0.1747, 0.0011], ["S", 0.5289, 0.1745, 0.1209], ["Mo", 0.0298, 0.8427, 0.0619], ["S", 0.6968, 0.508, 0.0011], ["S", 0.6965, 0.508, 0.1208], ["Mo", 0.0298, 0.3423, 0.0611], ["S", 0.6993, 0.0109, 0.0001], ["S", 0.696, 0.0071, 0.1203], ["O", 0.6336, 0.1984, 0.2654], ["Al", 0.4407, 0.078, 0.7328], ["Al", 0.1162, 0.4801, 0.5379], ["Al", 0.9653, 0.7333, 0.2867], ["Al", 0.8166, 0.2887, 0.3917], ["O", 0.349, 0.2292, 0.5505], ["O", 0.6504, 0.4666, 0.3921], ["Al", 0.0697, 0.0136, 0.3298], ["O", 0.3937, 0.5853, 0.8025], ["O", 0.181, 0.0391, 0.8507], ["Al", 0.4849, 0.0274, 0.5064], ["Al", 0.6509, 0.2483, 0.824], ["O", 0.5843, 0.2184, 0.5107], ["N", 0.1095, 0.486, 0.8241], ["Al", 0.9382, 0.1362, 0.5399], ["N", 0.0747, 0.1225, 0.7615], ["O", 0.1676, 0.4741, 0.3249], ["Al", 0.5196, 0.289, 0.3923], ["Al", 0.9578, 0.0468, 0.6281], ["O", 0.7258, 0.0596, 0.7028], ["Al", 0.5181, 0.016, 0.3913], ["N", 0.9186, 0.8919, 0.6711], ["Al", 0.0708, 0.1192, 0.8362], ["N", 0.2181, 0.4229, 0.7262], ["O", 0.6212, 0.2051, 0.3842], ["N", 0.381, 0.7122, 0.2542], ["Al", 0.4873, 0.4942, 0.6585], ["O", 0.3103, 0.3904, 0.6306], ["Al", 0.735, 0.7808, 0.716], ["Al", 0.7459, 0.0345, 0.4592], ["N", 0.1735, 0.9761, 0.375], ["Al", 0.4491, 0.7463, 0.6401], ["Al", 0.8543, 0.7995, 0.3948], ["Al", 0.6539, 0.6287, 0.5653], ["O", 0.3828, 0.4439, 0.2793], ["Al", 0.744, 0.8867, 0.8321], ["N", 0.1373, 0.9573, 0.4967], ["Al", 0.1847, 0.9907, 0.2285], ["O", 0.4415, 0.2489, 0.3324], ["O", 0.3475, 0.1541, 0.7613], ["N", 0.6222, 0.1613, 0.7619], ["Al", 0.35, 0.5677, 0.3026], ["N", 0.9472, 0.2654, 0.2456], ["N", 0.3609, 0.9266, 0.5532], ["Al", 0.0439, 0.291, 0.3048], ["N", 0.0329, 0.9145, 0.2679], ["Al", 0.0855, 0.6215, 0.8546], ["O", 0.4708, 0.7088, 0.343], ["N", 0.936, 0.3041, 0.5347], ["Al", 0.0812, 0.4527, 0.7562], ["N", 0.4068, 0.9016, 0.7608], ["N", 0.2819, 0.7551, 0.657], ["N", 0.9231, 0.4867, 0.3846], ["Al", 0.256, 0.0289, 0.4392], ["Al", 0.1514, 0.3669, 0.6612], ["Al", 0.2523, 0.4398, 0.8462], ["Al", 0.2327, 0.8585, 0.3523], ["Al", 0.4229, 0.9207, 0.8332], ["Al", 0.4863, 0.3117, 0.5062], ["N", 0.5304, 0.7027, 0.5695], ["Al", 0.6123, 0.9695, 0.7621], ["N", 0.3853, 0.9564, 0.4433], ["O", 0.6769, 0.7113, 0.4146], ["N", 0.776, 0.6493, 0.7489], ["N", 0.4209, 0.9557, 0.3257], ["Al", 0.0486, 0.9652, 0.7272], ["Al", 0.1775, 0.8264, 0.5351], ["N", 0.0875, 0.1404, 0.5748], ["N", 0.4185, 0.6896, 0.4572], ["Al", 0.1938, 0.0565, 0.5584], ["N", 0.1229, 0.65, 0.4993], ["Al", 0.7743, 0.1714, 0.2745], ["O", 0.8793, 0.002, 0.4868], ["Al", 0.3242, 0.9247, 0.6223], ["N", 0.8049, 0.0233, 0.59], ["O", 0.7296, 0.401, 0.6985], ["Al", 0.2408, 0.754, 0.2506], ["Al", 0.639, 0.4558, 0.7421], ["N", 0.9125, 0.9696, 0.8613], ["Al", 0.7977, 0.526, 0.351], ["N", 0.2358, 0.8127, 0.8595], ["Al", 0.4072, 0.5569, 0.739], ["Al", 0.4293, 0.5882, 0.5102], ["N", 0.3661, 0.5577, 0.8973], ["Al", 0.3473, 0.1671, 0.8284], ["O", 0.0061, 0.1878, 0.6703], ["Al", 0.7626, 0.6159, 0.8216], ["O", 0.7961, 0.4125, 0.5756], ["Al", 0.3232, 0.2732, 0.2934], ["Al", 0.9031, 0.3466, 0.599], ["Al", 0.7607, 0.4758, 0.6336], ["Al", 0.9712, 0.3447, 0.8644], ["N", 0.5664, 0.5115, 0.5044], ["Al", 0.4976, 0.6854, 0.854], ["O", 0.0817, 0.2692, 0.8695], ["O", 0.7931, 0.2679, 0.8584], ["Al", 0.7773, 0.3219, 0.5109], ["Al", 0.9108, 0.1188, 0.7338], ["O", 0.9403, 0.6283, 0.6395], ["Al", 0.7579, 0.2545, 0.7137], ["Al", 0.7024, 0.5733, 0.4536], ["Al", 0.9543, 0.7895, 0.6192], ["O", 0.3999, 0.2261, 0.4439], ["Al", 0.0943, 0.6104, 0.6555], ["O", 0.8492, 0.7698, 0.5588], ["O", 0.7995, 0.2141, 0.4519], ["O", 0.6611, 0.4202, 0.8102], ["Al", 0.6266, 0.8927, 0.5638], ["N", 0.8721, 0.2095, 0.3411], ["O", 0.687, 0.9758, 0.2899], ["O", 0.7968, 0.4673, 0.4752], ["O", 0.473, 0.1198, 0.8494], ["O", 0.3309, 0.1458, 0.2515], ["O", 0.1434, 0.1991, 0.3138], ["N", 0.5675, 0.8801, 0.8398], ["O", 0.6691, 0.696, 0.8474], ["Al", 0.7844, 0.0186, 0.3495], ["O", 0.9186, 0.2893, 0.7451], ["N", 0.6471, 0.9514, 0.3993], ["Al", 0.2922, 0.7463, 0.4546], ["O", 0.6251, 0.9878, 0.5093], ["Al", 0.093, 0.5736, 0.3509], ["O", 0.548, 0.9257, 0.6202], ["O", 0.3004, 0.3043, 0.8227], ["O", 0.7776, 0.2444, 0.6439], ["O", 0.9044, 0.9612, 0.363], ["N", 0.1177, 0.709, 0.3017], ["O", 0.004, 0.4981, 0.9085], ["N", 0.1372, 0.8932, 0.5985], ["O", 0.4005, 0.0571, 0.6683], ["N", 0.6387, 0.5322, 0.6221], ["Al", 0.5429, 0.7506, 0.4072], ["Al", 0.2413, 0.7874, 0.727], ["Al", 0.1073, 0.8639, 0.8268], ["Al", 0.9606, 0.6716, 0.7543], ["Al", 0.2546, 0.3179, 0.5682], ["N", 0.9548, 0.6729, 0.83], ["Al", 0.4679, 0.1298, 0.2911], ["Al", 0.9644, 0.6002, 0.4548], ["N", 0.072, 0.6018, 0.7272], ["N", 0.256, 0.4456, 0.5261], ["N", 0.7667, 0.9258, 0.7631], ["N", 0.4624, 0.4207, 0.7247], ["Al", 0.7098, 0.0644, 0.6381], ["Al", 0.9407, 0.8678, 0.4998], ["N", 0.2559, 0.8843, 0.2086], ["N", 0.0837, 0.4626, 0.619], ["O", 0.2043, 0.7119, 0.3931], ["Al", 0.2785, 0.2807, 0.7513], ["N", 0.8951, 0.7273, 0.4511], ["O", 0.87, 0.7076, 0.3437], ["O", 0.819, 0.5374, 0.2808], ["Al", 0.5071, 0.8551, 0.3012], ["N", 0.5298, 0.6836, 0.6889], ["N", 0.1144, 0.8577, 0.753], ["H", 0.8016, 0.4613, 0.2579], ["H", 0.9779, 0.2802, 0.2087], ["H", 0.3462, 0.9352, 0.1884], ["H", 0.4178, 0.7019, 0.2197], ["H", 0.9178, 0.4879, 0.9218], ["H", 0.9196, 0.9546, 0.8992], ["H", 0.3794, 0.5266, 0.9319], ["H", 0.2425, 0.8427, 0.897]]}, "definitions": "The barrier for holes is the channel's valence edge less the insulator's, and that for electrons is the insulator's conduction edge less the channel's. By our own rule, the glass's valence edge passes over one filled level for every 20 anions, which in oxides usually puts it 0.2 to 0.7 eV under the highest, and with nitrogen can put it further. Its conduction edge passes over up to as many empty levels that are spread over fewer than ten atoms.", "run_times": ["r²SCAN and HSE06 on the channel in our DFT code, 2 runs (3 to 12 atoms): 8 to 30 s each on 16 vCPUs (AMD EPYC, Intel Xeon).", "melt, quench and vibrations of the glass with PET-MAD, 6 runs (132 atoms): 2,852 to 2,933 s each on 4 vCPUs (AMD EPYC).", "r²SCAN relaxation of the glass in our DFT code, 6 runs (132 atoms): 133 to 817 s each on 16 vCPUs (AMD EPYC, Intel Xeon).", "levels of the glass in our DFT code, once with HSE06 and twice with dielectric-dependent PBE0, 6 runs (132 atoms): 118 to 254 s each on 16 vCPUs (AMD EPYC, Intel Xeon).", "melt and quench of the film with PET-MAD, 16 runs (163 atoms): 1,127 to 2,850 s each on 4 vCPUs (AMD EPYC, Intel Xeon).", "relaxation of the sheet on the film with PET-MAD and D3, 16 runs (199 atoms): 356 to 459 s each on 4 vCPUs (Intel Xeon).", "r²SCAN+rVV10 relaxation of the stack in our DFT code, 16 runs (199 atoms): 49 to 370 s each on 16 vCPUs (AMD EPYC, Intel Xeon)."]}